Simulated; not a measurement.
{"material": "Fm-3m YP(100) on P4/mmm TiAl(110)", "family": "joints between two conductors", "design": {"substrate": "TiAl", "film": "YP", "fit": 1}, "method": "One abrupt interface between two stoichiometric slabs in vacuum, at 0 K, with the film strained to the substrate. Indices are on the axes of each space group's standard setting. Each crystal was relaxed beforehand in r²SCAN+rVV10 in VASP. The learned potential PET-MAD ranked its faces and endings, and with D3 chose the arrangement, and but for magnetic metals and some other magnets set the film's thinning and inner displacements and each slab's far face, which DFT holds as they are. r²SCAN+rVV10 in our DFT code (PAW, 480 eV, dipole correction) relaxed up to 6 Å on each side of the interface, and the same atoms of each slab alone, for up to three pairs of endings. The values are those of the pair with the highest work of separation less the cost of its two cuts, which is the potential's less what the bare slabs gain in DFT.", "check_against_measurements": {"summary": "The works were compared with published values for 30 pairs. The 6 pairs of solid elements, whose values rest on estimated surface energies, were 0.27 J/m² off (root mean square), but the 24 of a metal on a carbide, nitride or boride, mostly measured as liquid drops and then raised by 28% (the median by which the solid metals' calculated surface energies exceed their liquids' measured surface tensions), were 1.3 J/m² too high on average, and their differences hardly beat predicting none (1.15 against 1.26 J/m²). The work functions of 41 faces, nearly all of elements, were 0.31 eV off, and 0.11 eV too low on average. Works between other compounds, and the distance, are unchecked. About a fifth of the library was added after this comparison: most of its magnets, ordered alloys and semimetals, every crystal of over 24 atoms, and those with Pr, Nd or a noble gas.", "properties": {"work of separation": {"bar": "missed, with an error in a change of 1.18 J/m², against a bar of 0.45 and 1.44 for predicting no change", "least_change_taken_as_resolved": "1.45 J/m²"}, "contact potential": {"bar": "missed, with an error in a change of 0.41 eV, against a bar of 0.30 and 0.82 for predicting no change", "least_change_taken_as_resolved": "0.45 eV"}}}, "warnings": ["Nothing tests how far the two crystals would react in time, or whether this interface could be grown. Other faces, endings or oxygen contents can give very different values."], "caution": "Some of these results are doubtful; see the notes after them.", "substrate": {"formula": "TiAl", "space_group": "P4/mmm", "lattice_lengths_A": [2.806, 2.806, 4.061], "face": "(110)", "cells_in_the_ending": 1, "outer_planes_before_relaxing": "TiAl, TiAl at 2.0 Å", "on_the_relaxed_bare_face": "each element's outermost atom lies at a depth of 0.0 Å for Al and 0.0 Å for Ti", "bare_work_function_eV": 4.19}, "film": {"formula": "YP", "space_group": "Fm-3m", "lattice_lengths_A": [5.67, 5.67, 5.67], "face": "(100)", "cells_in_the_ending": 1, "outer_planes_before_relaxing": "YP, YP at 2.8 Å", "on_the_relaxed_bare_face": "each element's outermost atom lies at a depth of 0.0 Å for P and 0.1 Å for Y", "note": "The lattice lengths are the unstrained crystal's, and the bare levels the strained film's.", "bare_work_function_eV": 4.05}, "fit": "1 cell of YP(100) on 1 of TiAl(110), with [01-1] along [1-10], in 16.1 Å² and 22 atoms; the film is strained by +1.3% and −1.0% in the plane and +0.2% along its normal", "values": {"work_of_separation_J_per_m2": 2.16, "shortest_distance_across_A": 2.5, "contact_potential_eV": -0.13}, "standard_errors": {"contact_potential_eV": 0.08}, "definitions": {"work_of_separation_J_per_m2": "The energy to part the interface into two relaxed slabs, with the film still strained.", "shortest_distance_across_A": "The shortest distance between an atom of the substrate and one of the film.", "contact_potential_eV": "The film's work function less the substrate's, on the bare faces that join.", "standard_errors": "Rough allowances for tied endings, a field in a slab, charge in r²SCAN's bands or a semimetal's gap on the k-mesh. They aren't statistical, and leave out the method's own error."}, "search": ["the learned potential PET-MAD, with D3's dispersion, relaxed 32 placings, and has a work of separation of 2.29 J/m² for this one", "TiAl ends, before relaxing and in one cell of its face, in TiAl, TiAl at 2.0 Å", "YP ends, before relaxing and in one cell of its face, in YP, YP at 2.8 Å", "TiAl's (110) is (100) on the fcc-like axes that are often used for it"], "other_endings": [], "bonding": "shortest distance across 2.50 Å (P–Ti, the film's atom first); contacts within 1.17 times their covalent radii and 0.7 Å of both atoms' shortest: P–Ti 6.2 per nm² at 2.50 Å, Y–Al 6.2 per nm² at 2.99 Å", "structure": {"cell_A": [[3.969, 0.0, 0.0], [0.0, 4.061, 0.0], [0.0, 0.0, 38.4]], "symbols": "Ti Al Ti Al Ti Al Ti Al Ti Al Ti Al Y P Y P Y P Y P Y P", "substrate_atoms": 12, "positions_from_the_learned_potential_A": [[1.98, 4.06, 7.21], [3.97, 2.03, 7.22], [0.0, 4.06, 9.18], [1.98, 2.03, 9.15], [1.98, 4.06, 11.15], [3.97, 2.03, 11.15], [0.0, 0.0, 13.1], [1.98, 2.03, 13.13], [1.99, 0.0, 15.07], [0.0, 2.03, 15.14], [0.0, 0.0, 17.29], [1.98, 2.03, 16.92], [1.98, 2.03, 31.07], [3.96, 0.0, 31.19], [3.96, 0.0, 28.34], [1.97, 2.03, 28.31], [1.98, 2.03, 25.5], [3.96, 0.0, 25.5], [3.96, 0.0, 22.65], [1.97, 2.03, 22.69], [1.97, 2.03, 19.92], [3.96, 0.0, 19.79]], "relaxed_positions_A": [[1.98, 4.06, 7.21], [3.97, 2.03, 7.22], [0.0, 4.06, 9.18], [1.98, 2.03, 9.15], [1.98, 4.06, 11.15], [3.97, 2.03, 11.15], [-0.0, -0.0, 13.11], [1.98, 2.03, 13.15], [1.98, -0.0, 15.08], [-0.0, 2.03, 15.15], [-0.0, -0.0, 17.3], [1.98, 2.03, 16.96], [1.98, 2.03, 31.09], [3.96, 0.0, 31.2], [3.96, 0.0, 28.36], [1.98, 2.03, 28.33], [1.98, 2.03, 25.52], [3.96, -0.0, 25.52], [3.96, -0.0, 22.7], [1.98, 2.03, 22.68], [1.98, 2.03, 19.95], [3.96, -0.0, 19.8]], "largest_force_eV_per_A": 0.014}, "notes_on_the_results": {"warnings": ["YP has few states at its Fermi level, which its faces, strain or doping can therefore move, and it's calculated without spin–orbit coupling. On this k-mesh its slab shows a gap of 0.16 eV, within which that level is unsure, and the standard errors allow half of it."]}, "run_times": ["structure search with the learned potential PET-MAD and D3 (22 atoms): 78 s on 16 vCPUs (Intel Xeon).", "r²SCAN+rVV10 relaxation of a slab in our DFT code, 3 runs (10 to 22 atoms): 13 to 25 s each on 16 vCPUs (AMD EPYC, Intel Xeon).", "r²SCAN+rVV10 single point of a slab in our DFT code, 3 runs (10 to 22 atoms): 12 to 47 s each on 16 vCPUs (AMD EPYC)."]}